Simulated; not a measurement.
{"formula": "La2Fe2Si2C", "space_group": "C2/m", "property": "magnetic moments under pressure", "method": {"name": "r²SCAN, from cells of slightly less and more volume with the shape and atoms relaxed, at 0 K", "program": "dft", "known_error": "In our tests of r²SCAN on three strongly magnetic metals, the net moment's fall with pressure was within 12% of the measured one in two of them, but three times too small in YFe₂, and in 29 crystals whose d ln m/d ln V was 1 or more, another meta-GGA found no magnetic order in half, and typically differed by a factor of two in the rest."}, "notes": ["The remaining notes are on the crystal's structure and ground state.", "r²SCAN can give a metal moments that are too large, or that the real one lacks, and can choose the wrong order."], "caution": "The crystal's structure or ground state is in some doubt; see the notes after the results.", "structure": {"cell": {"a": 11.236, "b": 4.085, "c": 7.198, "beta": 128.99}, "sites": [["La", "4i", 0.4443, 0, 0.7014], ["Fe", "4i", 0.19, 0, 0.0863], ["Si", "4i", 0.1864, 0, 0.7555], ["C", "2a", 0, 0, 0]], "relaxed_in": "r²SCAN", "starting_structure": "a calculated one from the Materials Project"}, "values": {"log_moment_slope_with_log_volume": 1.58, "hydrostatic_bulk_modulus_GPa": 76.3}, "ground_state": {"method": "r²SCAN", "program": "dft", "energy_above_hull_meV_per_atom": 0, "magnetic_order": "antiferromagnetic"}, "notes_on_the_results": {"notes": ["With 2% less and more volume (steps of 0.02 in ln V), and the shape and atoms relaxed, in the same magnetic order, the pressure changes by +1.57 and −1.48 GPa, which is a bulk modulus of 76.3 GPa. Each 1% of volume changes a by 0.31%, b by 0.18% and c by 0.23%, and the angles too.", "The integral of the spin density's size, which is 0.66 μB per atom, changes by −3.28% when squeezed and by +3.06% when stretched, so d ln m/d ln V is 1.58.", "The remaining notes are on the crystal's structure and ground state.", "In its magnetic order, a distortion strains the crystal by up to 0.6% and shifts atoms by up to 0.04 Å, which is averaged out in the structure that is given."]}, "run_times": {"this_property": ["r²SCAN relaxation in a fixed cell, 9 runs (14 atoms, 396 k-points, spin-polarised): from 71 s (2 steps) to 2.4 min (5 steps) on 16 vCPUs (AMD EPYC), summing to 16 min."]}}